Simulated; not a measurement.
{"formula": "Y2Ag3SnTe6", "space_group": "C2/m", "property": "Mössbauer parameters", "of": {"nucleus": "119Sn"}, "method": {"name": "r²SCAN+rVV10", "program": "dft", "known_error": "In our tests its isomer shifts missed 27 measured ones by 0.12 mm/s on average, and its splittings were typically a quarter off, and too large for tin(II)."}, "notes": ["The parameters are for atoms at rest. Velocities are for the γ ray of 23.87 keV. The splitting has the sign of eQVzz, for the excited level's tabulated quadrupole moment Q of −132 mb (Stone, IAEA, INDC(NDS)-0833, 2021).", "The isomer shift is against CaSnO₃ or SnO₂, from the density at the nucleus by a straight line that is fitted to the measured shifts of 27 sites. How well it ranks similar crystals hasn't been tested.", "Spin–orbit coupling is left out, which can move the gradients at and beside Sn and Te. In our tests it moved some heavy elements' by next to nothing, and Bi's in Bi₂Se₃ by over half."], "values": {"sites": {"Sn": {"isomer_shift_mm_per_s": 2.93, "quadrupole_splitting_mm_per_s": -0.41, "Vzz_1e21_V_per_m2": 4.92, "asymmetry": 0.23, "Vzz_axis": "towards a neighbouring Te"}}}, "structure": {"cell": {"a": 19.376, "b": 4.287, "c": 8.409, "beta": 100.97}, "sites": [["Ag", "2a", 0, 0, 0], ["Ag", "4i", 0.3098, 0, 0.6824], ["Y", "4i", 0.3275, 0, 0.1802], ["Sn", "2c", 0, 0, 0.5], ["Te", "4i", 0.1614, 0, 0.5553], ["Te", "4i", 0.1653, 0, 0.0787], ["Te", "4i", 0.4929, 0, 0.2351]], "relaxed_in": "r²SCAN+rVV10", "starting_structure": "a calculated one from the Alexandria database"}, "ground_state": {"method": "r²SCAN+rVV10", "program": "dft", "energy_above_hull_meV_per_atom": 65, "magnetic_order": "none"}, "notes_on_the_results": {"notes": ["By Löwdin's projections, Sn's valence shell holds 1.72 s and 2.03 p electrons, of which the p orbital along the axis of Vzz holds 0.64 electrons, and the two across it 0.69 each on average. These counts move charge from anions to cations, so they compare only between sites with like neighbours, and to about 0.03 electron. In our tests an imbalance of under 0.2 electron followed the gradient poorly. In a few test crystals an s electron was worth about +3.6 mm/s of shift, and a p electron −0.4."]}, "run_times": {"this_property": ["r²SCAN+rVV10 single point with electric field gradients, 2 runs (12 atoms): 19 s (600 k-points) and 36 s (288 k-points) on 16 vCPUs.", "r²SCAN+rVV10 single point (12 atoms, 288 k-points): 45 s on 16 vCPUs (Intel Xeon).", "Together these used 27 vCPU-minutes."]}}